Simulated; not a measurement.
{"material": "ZnO with Be on 25% of the cation sites, as a (0001) film at -1% biaxial strain", "series": ["ZnO with n Be on cation sites, in a cell of 48 formula units, as a film at -1% strain: the number n changes", "ZnO with 12 Be on cation sites, in a cell of 48 formula units, as a film: the strain changes", "ZnO with 12 X on cation sites, in a cell of 48 formula units, as a film at -1% strain: the element X changes"], "method": "Plane-wave PAW DFT in our DFT code, with static nuclei, in a neutral periodic cell of 48 formula units, Zn36Be12O48. Structures were searched with the learned potential PET-MAD, which also proposed the steps, and relaxed on r²SCAN+rVV10's forces at the k-point (¼, ¼, ¼). Values in r²SCAN, PBEsol and LDA are each relaxed again in that functional, on its own lattice, and HSE06's are single points on the r²SCAN+rVV10 structures. Energies, gaps and charges are taken on four k-points that include Γ, after a search for lower electronic states, which also tries spin in the main method, and in the others if the gap is narrow. A gap is between the last filled and the first empty level there, a defect's included. The smooth cutoff is centred at 570 eV, or 510 eV in HSE06. The film is a bulk cell with no surfaces, whose plane is held at this strain from the same composition's stress-free wurtzite phase (positive is tensile). Its height is free. The cations are in one fixed quasi-random arrangement. Coordinations are Hoppe's effective ones, with their weighted bond lengths. The dopants' and vacancies' sites aren't searched again in the reversed state, so it can differ in energy. Uniform reversal is a climbing elastic band on which the columns of atoms along c are held in step. The atoms are otherwise free. A barrier is its top over the starting state. That top wasn't tested for a second unstable direction, so a lower way may lie beside it. The polarisation is half the charge that a reversal moves along c, by Berry phases. Those phases, and the images' and the reversed state's energies, are at (¼, ¼, ¼). The steepest slope is the field along c at which the band's own path would run downhill throughout. Nothing is relaxed in a field, so it only estimates the intrinsic coercive field. Real films switch by nuclei and moving walls, at lower fields. The free path holds no atoms, and its barrier depends on the cell's size. It was searched with PET-MAD, on which its way between the saddles rests. The other methods have only the saddle that is highest in the main one.", "known_errors": ["The checks against measurements give mean differences, for r²SCAN+rVV10 unless another method is named. Our marks were set beforehand. A value's is in brackets, and changes between compositions or stresses have to be within 50% of their size, with 80% going the right way.", "The polarisation, against the remanent one of AlScN, AlBN, AlYN, AlGdN, GaScN and ZnMgO films: 7% off on 15 values (mark 10%); the changes are 37% off; 6 of 6 go the right way. This met our marks.", "The steepest slope of a uniform reversal's energy against its polarisation, in stress-free cells, against alloy films' coercive fields: 4.0 times as large on 9 values (mark 50%). This missed our marks. In clamped AlScN it's 6 times. Films switch by nuclei and moving walls.", "That slope's relative changes, against those of coercive fields: the changes are 39% off; 12 of 14 go the right way. This met our marks.", "Barriers have no measured values. Other dopants weren't checked, nor the effects of vacancies.", "VASP's r²SCAN+rVV10 differs by 1% on 6 barriers (of 228 meV per formula unit on average).", "In undoped crystals, on 24 barriers (of 409 meV per formula unit on average), the differences from the RPA are 3% for r²SCAN+rVV10, 4% for r²SCAN, 8% for PBEsol, 4% for LDA and 2% for HSE06.", "The free path is searched twice, the second time harder, and the lower sound one is kept. ", "Our DFT code warns that the Berry phases' mesh is coarse, but 2×2×4 k-points changed 7 polarisations by 0.2% at most.", "Another quasi-random arrangement of the dopants changed 12 uniform barriers by 4% on average, and 19 meV per formula unit at most."], "doubts": ["Some of these results are doubtful; see the notes after them."], "starting_state": {"r²SCAN+rVV10": {"a_A": 3.058, "c_A": 5.022, "c_over_a": 1.642, "mean_u": 0.376, "least_and_most_buckling_of_a_column_A": [0.53, 0.84], "volume_per_cation_site_A3": 20.33, "by_element": {"Zn": {"coordination": 4.0, "bond_A": 1.951, "bader_charge_e": 1.28}, "Be": {"coordination": 3.9, "bond_A": 1.678, "bader_charge_e": 1.76}, "O": {"coordination": 3.4, "bond_A": 1.836, "bader_charge_e": -1.4}}, "mean_stress_in_the_plane_GPa": -2.8}, "gap_eV": {"r²SCAN+rVV10": 2.09, "HSE06": 3.42}}, "uniform_reversal": {"by the layered hexagonal structure": {"motion": "Each buckled layer flattens, and buckles the other way.", "barrier_meV_per_formula_unit": {"r²SCAN+rVV10": 266.8, "r²SCAN": 250.2, "PBEsol": 257.2, "LDA": 288.6, "HSE06": 254.1}, "polarisation_uC_per_cm2": {"r²SCAN+rVV10": 96.7, "r²SCAN": 95.9, "PBEsol": 96.8, "LDA": 99.6}, "steepest_slope_as_a_field_there_and_back_MV_per_cm": {"r²SCAN+rVV10": [34.0, 35.0], "r²SCAN": [33.4, 34.7], "PBEsol": [33.8, 35.0], "LDA": [38.2, 39.4]}, "reversed_state's_energy_meV_per_formula_unit": {"r²SCAN+rVV10": -3.4, "r²SCAN": -3.2, "PBEsol": -3.0, "LDA": -3.0}, "r²SCAN+rVV10": {"anions'_mean_travel_against_the_cations_A": 1.246, "effective_charge_of_an_anion_over_that_travel_e": -1.97, "images": {"charge_switched_uC_per_cm2": [0.0, 3.8, 15.9, 33.6, 53.9, 75.5, 99.0, 121.9, 143.2, 163.2, 180.4, 190.8, 193.4], "energy_meV_per_formula_unit": [0.0, 9.3, 53.0, 128.2, 202.9, 251.3, 267.1, 250.1, 197.1, 117.7, 41.6, 3.8, -3.4], "largest_force_left_eV_per_A": 0.07}}, "top": {"r²SCAN+rVV10": {"a_A": 3.058, "c_A": 5.147, "c_over_a": 1.683, "mean_u": 0.5031, "least_and_most_buckling_of_a_column_A": [-0.04, 0.01], "volume_per_cation_site_A3": 20.84, "by_element": {"Zn": {"coordination": 3.4, "bond_A": 1.893, "bader_charge_e": 1.3}, "Be": {"coordination": 3.0, "bond_A": 1.543, "bader_charge_e": 1.75}, "O": {"coordination": 2.6, "bond_A": 1.724, "bader_charge_e": -1.41}}, "mean_stress_in_the_plane_GPa": -14.3}, "gap_eV": {"r²SCAN+rVV10": 2.07, "HSE06": 3.44}}}}, "lowest_free_path_found": {"search": "PET-MAD relaxed 10 paths, towards 1 reversed state. The one that was kept, by its r²SCAN+rVV10 top, began as the route by the layered hexagonal structure, taken by single columns. It has 24 high summits in PET-MAD, of which r²SCAN+rVV10 refined 1.", "barrier_meV_per_formula_unit": {"r²SCAN+rVV10": 55.1, "r²SCAN": 46.4, "PBEsol": 47.6, "LDA": 58.0, "HSE06": 33.0}, "r²SCAN+rVV10": {"barrier_eV_per_cell": 2.64, "barrier_over_the_lowest_uniform_one": 0.21, "columns_at_the_top": {"under a fifth of the way": 11, "on their way": 1, "over four fifths of the way": 12}}, "top": {"r²SCAN+rVV10": {"a_A": 3.058, "c_A": 5.211, "c_over_a": 1.704, "mean_u": 0.5131, "least_and_most_buckling_of_a_column_A": [-0.92, 0.81], "volume_per_cation_site_A3": 21.1, "by_element": {"Zn": {"coordination": 3.9, "bond_A": 1.952, "bader_charge_e": 1.29}, "Be": {"coordination": 3.8, "bond_A": 1.659, "bader_charge_e": 1.76}, "O": {"coordination": 3.3, "bond_A": 1.825, "bader_charge_e": -1.41}}, "mean_stress_in_the_plane_GPa": -2.3}, "gap_eV": {"r²SCAN+rVV10": 2.06, "HSE06": 3.41}}}, "changes": {"from": "ZnO with Be on 25% of the cation sites, as a (0001) film at 0% biaxial strain", "the barrier to uniform reversal by the layered hexagonal structure, in meV per formula unit": {"r²SCAN+rVV10": 31.1, "r²SCAN": 26.1, "PBEsol": 25.6, "LDA": 31.1, "HSE06": 21.4, "methods_agree_on_the_sign": "yes"}, "the barrier on the lowest free path found, in meV per formula unit": {"r²SCAN+rVV10": 2.7, "r²SCAN": 0.0, "PBEsol": 0.7, "LDA": 3.7, "HSE06": -5.9, "methods_agree_on_the_sign": "no"}, "the polarisation that reverses by the layered hexagonal structure, in μC/cm²": {"r²SCAN+rVV10": 4.1, "r²SCAN": 3.9, "PBEsol": 4.0, "LDA": 4.2, "methods_agree_on_the_sign": "yes"}}, "r²SCAN+rVV10_structure_at_the_top_by_the_layered_hexagonal_structure": {"cell_A": [[9.173, 0.0, 0.0], [0.0, 10.592, 0.0], [0.0, 0.0, 10.294]], "fractional_positions": {"Zn": "0.0026 0.9859 0.9697; 0.1830 0.2415 0.9814; 0.9860 0.1744 0.1928; 0.1649 0.4285 0.1848; 0.0157 0.9956 0.4730; 0.1706 0.2510 0.4335; 0.0095 0.1581 0.7266; 0.1821 0.4193 0.7354; 0.0019 0.5251 0.9558; 0.0027 0.6723 0.2115; 0.1684 0.9020 0.2041; 0.0181 0.5028 0.4672; 0.1868 0.7455 0.4481; 0.0122 0.6888 0.7059; 0.1941 0.9165 0.7363; 0.3364 0.1535 0.2187; 0.5082 0.4250 0.2142; 0.4753 0.2537 0.4475; 0.3478 0.5053 0.9664; 0.4900 0.7647 0.9469; 0.5118 0.8886 0.2377; 0.4879 0.7458 0.4994; 0.4781 0.9255 0.7062; 0.8183 0.2433 0.9425; 0.6823 0.1746 0.2535; 0.6599 0.0033 0.4805; 0.8413 0.2549 0.4988; 0.6329 0.1872 0.6996; 0.8344 0.4238 0.7251; 0.6493 0.4796 0.9605; 0.8219 0.7522 0.9698; 0.8249 0.9090 0.2144; 0.6577 0.4910 0.4783; 0.8309 0.7472 0.4744; 0.6564 0.6515 0.7309; 0.8156 0.9235 0.7406", "Be": "0.1791 0.7625 0.9788; 0.3488 0.9976 0.9974; 0.4967 0.2277 0.9938; 0.3332 0.9930 0.4448; 0.3258 0.1826 0.7137; 0.4799 0.4197 0.7156; 0.3504 0.6599 0.2123; 0.3350 0.4968 0.4575; 0.3370 0.6628 0.7248; 0.6488 0.0096 0.9718; 0.8319 0.4300 0.2134; 0.6658 0.6534 0.2186", "O": "0.9984 0.9931 0.1875; 0.1686 0.2551 0.2193; 0.9948 0.1641 0.4375; 0.1949 0.4221 0.4663; 0.0069 0.9850 0.7579; 0.1781 0.2467 0.6986; 0.9981 0.1663 0.9851; 0.1670 0.4156 0.9568; 0.9780 0.4956 0.1956; 0.2050 0.7309 0.2352; 0.0014 0.6729 0.4224; 0.1936 0.9198 0.4680; 0.0112 0.5145 0.7298; 0.2001 0.7441 0.6955; 0.0243 0.7031 0.9978; 0.2009 0.9104 0.9750; 0.3466 0.9808 0.2003; 0.5021 0.2515 0.2382; 0.3268 0.1346 0.4390; 0.4770 0.4288 0.4373; 0.3346 0.0433 0.7468; 0.4554 0.2755 0.7015; 0.3538 0.1478 0.9972; 0.4919 0.3746 0.9949; 0.3380 0.5199 0.1846; 0.5099 0.7123 0.2245; 0.3356 0.6344 0.4837; 0.4745 0.9189 0.4690; 0.3570 0.5163 0.7463; 0.4763 0.7485 0.7243; 0.3114 0.6805 0.9585; 0.5035 0.9371 0.9770; 0.6658 0.0010 0.2679; 0.8288 0.2869 0.2151; 0.6580 0.1835 0.4845; 0.8430 0.4291 0.5103; 0.6528 0.0102 0.6880; 0.8290 0.2399 0.7295; 0.6412 0.1553 0.9705; 0.8369 0.4217 0.9320; 0.6911 0.5104 0.2280; 0.8020 0.7358 0.1947; 0.6649 0.6644 0.5137; 0.8396 0.9182 0.4931; 0.6333 0.4722 0.7130; 0.8315 0.7461 0.7524; 0.6503 0.6547 0.9399; 0.7949 0.9351 0.9645"}}, "notes_on_the_results": {"doubts": ["On the free path HSE06 has only a point at the r²SCAN+rVV10 top, and is much lower there. Its own top may lie elsewhere on that path and be higher."]}, "run_times": ["one route's r²SCAN+rVV10 relaxations and elastic bands in our DFT code, with starts and steps from PET-MAD (96 atoms): 688 s on 8 vCPUs (AMD EPYC 9755).", "a search for paths with PET-MAD, and its r²SCAN+rVV10 saddles in our DFT code, 2 runs (96 atoms): 1,993 to 6,091 s each on 16 vCPUs (AMD EPYC 9755, Intel Xeon 6975P-C).", "r²SCAN+rVV10 single points in our DFT code, with a search for lower electronic states and Bader charges (96 atoms): 465 s on 8 vCPUs (AMD EPYC 9755).", "the phases, bands and saddle relaxed again in r²SCAN, in our DFT code, with steps from PET-MAD (96 atoms): 1,086 s on 8 vCPUs (AMD EPYC 9755).", "r²SCAN single points in our DFT code, with a search for lower electronic states (96 atoms): 100 s on 8 vCPUs (AMD EPYC 9755).", "the phases, bands and saddle relaxed again in PBEsol, in our DFT code, with steps from PET-MAD (96 atoms): 420 s on 8 vCPUs (AMD EPYC 9755).", "PBEsol single points in our DFT code, with a search for lower electronic states (96 atoms): 90 s on 8 vCPUs (AMD EPYC 9755).", "the phases, bands and saddle relaxed again in LDA, in our DFT code, with steps from PET-MAD (96 atoms): 809 s on 8 vCPUs (AMD EPYC 9755).", "LDA single points in our DFT code, with a search for lower electronic states (96 atoms): 56 s on 8 vCPUs (AMD EPYC 9755).", "HSE06 single points in our DFT code, with a search for lower electronic states (96 atoms): 29 s on one H100.", "r²SCAN+rVV10 single points in our DFT code, with a search for lower electronic states and Berry phases (96 atoms): 177 s on 8 vCPUs (AMD EPYC 9755).", "r²SCAN single points in our DFT code, with a search for lower electronic states and Berry phases (96 atoms): 272 s on 8 vCPUs (AMD EPYC 9755).", "PBEsol single points in our DFT code, with a search for lower electronic states and Berry phases (96 atoms): 154 s on 8 vCPUs (AMD EPYC 9755).", "LDA single points in our DFT code, with a search for lower electronic states and Berry phases (96 atoms): 108 s on 8 vCPUs (AMD EPYC 9755)."]}